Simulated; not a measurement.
{"formula": "Ba2HgSb2", "space_group": "Cmc2_1", "property": "band gap under pressure", "method": {"name": "r²SCAN+rVV10, from cells of slightly less and more volume with the shape and atoms relaxed, at 0 K", "program": "dft", "known_error": "In our tests of r²SCAN on nine mostly stiff crystals without moments, the gap's dE/d ln V was on average 1.0 eV from the measured one and its dE/dP 7 meV per GPa, though a soft crystal's error per GPa can be many times that."}, "notes": ["The remaining notes are on the crystal's structure and ground state.", "The ground state's two gaps alone don't show whether spin–orbit coupling has inverted the bands.", "With spin–orbit coupling a gap in r²SCAN+rVV10 is usually too narrow, unless the bands are inverted, so it needn't be nearer the real one than the gap without."], "caution": "Some of these results are doubtful; see the notes after them.", "structure": {"cell": {"a": 4.904, "b": 18.288, "c": 8.347}, "sites": [["Ba", "4a", 0, 0.0285, 0], ["Ba", "4a", 0, 0.207, 0.3305], ["Hg", "4a", 0, 0.4097, 0.1561], ["Sb", "4a", 0, 0.1685, 0.7349], ["Sb", "4a", 0, 0.4333, 0.7901]], "relaxed_in": "r²SCAN+rVV10", "starting_structure": "a calculated one, made by putting other elements into a structure from the Materials Project or the Crystallography Open Database and relaxing it with the learned potential PET-OMat"}, "values": {"gap_slope_with_pressure_meV_per_GPa": 41.5, "gap_slope_with_log_volume_eV": -1.31, "least_direct_gap_slope_with_log_volume_eV": -1.31, "hydrostatic_bulk_modulus_GPa": 31.5}, "ground_state": {"method": "r²SCAN+rVV10", "program": "dft", "energy_above_hull_meV_per_atom": 23, "band_gap_eV": 0.29, "band_gap_with_spin_orbit_eV": 0.18, "magnetic_order": "none"}, "notes_on_the_results": {"notes": ["With 1% less and more volume (steps of 0.01 in ln V), and the shape and atoms relaxed, the pressure changes by +0.32 and −0.31 GPa, which is a bulk modulus of 31.5 GPa. Each 1% of volume changes a by 0.14%, b by 0.26% and c by 0.60%.", "The r²SCAN+rVV10 gap changes by +13 meV when squeezed and by −13 meV when stretched, so dE/d ln V is −1.31 eV and dE/dP is 41.5 meV per GPa.", "The gap stays direct, so the least direct gap has nearly the same slope.", "Spin–orbit coupling may invert the bands, and these values, which leave it out, could then be far off.", "The remaining notes are on the crystal's structure and ground state.", "The crystal lies 23 meV per atom above another structure of this formula, one built by analogy with a form of Ba₂HgBi₂, in space group Pbcm.", "In r²SCAN+rVV10, a gap as narrow as this crystal's is often half the real one, or less."]}, "run_times": {"this_property": ["r²SCAN+rVV10 relaxation in a fixed cell, 6 runs (10 atoms, 144 k-points): from 14 s (1 step) to 40 s (4 steps) on 16 vCPUs (Intel Xeon), summing to 2.6 min.", "r²SCAN+rVV10 single point with band energies, 3 runs (10 atoms, 60 k-points, bands at 102 k-points): 28 to 38 s each on 16 vCPUs (Intel Xeon), summing to 1.7 min.", "Together these used 69 vCPU-minutes."]}}